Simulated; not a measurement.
{"formula": "Zr2V2Co15", "space_group": "R-3m", "property": "magnetic ground state among collinear orders", "method": {"name": "r²SCAN", "program": "dft", "known_error": "On metals of V to Ni other than oxides and halides in our tests, it told rightly whether a magnet has a net moment or is an antiferromagnet in 82 of 96, made strong magnets' net moments 14% too large on average, and gave moments to 13 of 22 that have no magnetic order. Its competing phases and elements may have used any of our builds. Put on one zero, their energies agreed within 0.13 meV per atom in nine of ten, but about one magnetic run in fifty ended in another state."}, "notes": ["The moments are spins alone, and a site's is that within a sphere whose radius is about 0.4 of its atom's shortest bond.", "A label such as Co1 counts that element's sites, in the structure's order.", "Moments that are too large can reverse the polarisation's sign, as they do in iron.", "r²SCAN puts the magnetic metals Cr, Fe and Co too low in energy beside many of their compounds, so one that has been made can seem unstable, most of all where that element is among its competing phases.", "In our tests r²SCAN made most magnetic metals' net moments too large, a few by over half. A weak moment can be several times too large, and even a large one may not be real."], "caution": "Some of these results are doubtful; see the notes after them.", "structure": {"cell": {"a": 8.17, "c": 12.023}, "sites": [["Zr", "6c", 0, 0, 0.3479], ["V", "6c", 0, 0, 0.0954], ["Co", "9d", 0.5, 0, 0.5], ["Co", "18f", 0.2974, 0, 0], ["Co", "18h", 0.1637, 0.8363, 0.4846]], "relaxed_in": "r²SCAN", "starting_structure": "a calculated one from the Alexandria database"}, "values": {"magnetic_order": "ferrimagnetic", "kind_of_order_is_decided_in_this_method": true, "net_moment_μB_per_formula_unit": 21.38, "magnetisation_T": 1.08, "site_moments_μB": {"Zr": -0.39, "V": -0.46, "Co1": 1.65, "Co2": 1.77, "Co3": 1.71}, "spin_polarisation_at_fermi_level_percent": -49, "list_of_orders": [{"order": "parallel spins on Co1, Co2 and Co3 with V opposed", "energy_meV_per_magnetic_atom": 0}, {"order": "spins opposed in all of the V–V pairs at 2.29 Å, none of the Co3–Co3 pairs at 2.35 Å, half of the Co1–Co2 pairs at 2.36 Å, none of the Co1–Co3 pairs at 2.39 Å, none of the Co2–Co2 pairs at 2.43 Å and all of the Co1–V pairs at 2.51 Å (0.6 to 1.0 μB on V)", "energy_meV_per_magnetic_atom": 117}, {"order": "spins opposed in all of the V–V pairs at 2.29 Å, none of the Co3–Co3 pairs at 2.35 Å, half of the Co1–Co2 pairs at 2.36 Å, none of the Co1–Co3 pairs at 2.39 Å, all of the Co2–Co2 pairs at 2.43 Å and all of the Co1–V pairs at 2.51 Å (0.7 μB on V)", "energy_meV_per_magnetic_atom": 164}]}, "ground_state": {"method": "r²SCAN", "program": "dft", "energy_above_hull_meV_per_atom": 49}, "notes_on_the_results": {"notes": ["By their coarse meshes of k-points, the list's energies can be several meV off.", "The polarisation is averaged over about 0.1 eV, and is negative since it favours the minority spin.", "This is the lowest state found from 13 collinear starts. The list's distances and energies, per Co, are from rougher runs with fewer k-points, on the structure relaxed from parallel spins. With the two compared states relaxed and with the full k-points, the best other state whose large spins aren't parallel lies 95 meV per Co higher. The list leaves out further states, from +169 up."]}}